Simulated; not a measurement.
{"material": "amorphous Si₀.₉Sc₀.₁O₁.₉₅ on GaN", "family": "amorphous insulators on GaN and silicon carbide", "design": {"channel": "GaN", "host": "Si", "guest": "Sc", "share": 0.1, "nitrogen": 0}, "what": "one periodic stack of amorphous Si₀.₉Sc₀.₁O₁.₉₅ and GaN(0001), with two interfaces", "formula": "Ga120Sc4H18N120O89Si37", "method": "Quenched from the melt with the learned potential PET-MAD, and partly relaxed in r²SCAN with the channel's inner planes held. The barriers use this stack's line-up, HSE06 edges for the channel, and dielectric-dependent PBE0 edges for the vibrating glass. The channel is two mirrored halves, whose backs are capped with hydrogen and face each other across a gap.", "check_against_measurements": {"summary": "Barriers for holes were compared with 18 photoemission values from three groups, mostly of simple oxides on GaN. A change of insulator within one group's values was 0.63 eV off, against 1.03 eV for predicting no change, but among the metal oxides alone it was hardly better than predicting no change. Barriers for electrons failed the same check (1.6 eV off, no better than no change), and oxynitrides, the interface's own dipole and the other properties are unchecked.", "properties": {"barrier for holes": {"bar": "missed, with an error in a change of 0.63 eV, where 0.5 was allowed and predicting no change gives 1.03", "least_change_taken_as_resolved": "0.65 eV"}}, "failed": {"barrier for electrons": "an error in a change of 1.63 eV, against a bar of 0.50 and 1.60 for predicting no change"}}, "known_limit": "Against 12 measured cases on GaN and SiC, ten of this method's conduction edges were within about 0.8 eV, as often high as low. MgO's was about 3 eV too low, and that of an oxide of Al and Ti 1.5 eV too high. So a change in the barrier for electrons between insulators was no better than predicting none.", "caveats": ["By our own rule, a cell is partly crystallised if its cations' strongest Bragg peak is over half a perfect crystal's. Glassy ones have 0.15 to 0.4 of it, and some lie between.", "The hybrid's gaps of these glasses can miss those of real films by about 2 eV either way. Silica's is 9.9 eV against a measured 8.9 (Afanas'ev and Stesmans, 2000), and MgO's barriers on GaN are 2.3 eV for holes and 0.1 for electrons, against a measured 1.2 and 2.8 (Supardan and colleagues, 2019)."], "against_photoemission": "This very pair wasn't compared. In the check's SiO₂ on GaN, the barrier for holes is within 0.1 eV of the median of 2 series of measurements (whose values span 1.2 eV). This design may miss by another amount.", "quench_ps": 13.8, "partly_crystallised": false, "strongest_bragg_peak_of_the_cations": 0.22, "barriers_ev": {"electrons": 4.518, "holes": 1.448}, "r2scan_gap_at_one_k_point_ev": 1.554, "largest_force_left_ev_angstrom": 0.062, "structure_from_learned_potential": {"lattice_angstrom": [[9.567, 5.524, 0.0], [-9.567, 5.524, 0.0], [0.0, 0.0, 48.309]], "sites_fractional": [["Ga", 0.0056, 0.5063, 0.5824], ["Ga", 0.163, 0.8313, 0.5817], ["Ga", 0.9879, 0.9936, 0.5816], ["Ga", 0.1575, 0.3439, 0.5817], ["Ga", 0.3265, 0.6618, 0.5756], ["Ga", 0.3226, 0.1633, 0.5798], ["Ga", 0.498, 0.5004, 0.5824], ["Ga", 0.6599, 0.8304, 0.5785], ["Ga", 0.4951, 0.9994, 0.5808], ["Ga", 0.6709, 0.3359, 0.5794], ["Ga", 0.8306, 0.6662, 0.5777], ["Ga", 0.825, 0.1629, 0.5779], ["N", 0.1661, 0.6702, 0.5665], ["N", 0.3288, 0.002, 0.5678], ["N", 0.1579, 0.1698, 0.5704], ["N", 0.3324, 0.4977, 0.5671], ["N", 0.4931, 0.8314, 0.5671], ["N", 0.4965, 0.3297, 0.5699], ["N", 0.6607, 0.661, 0.5662], ["N", 0.8272, 0.9976, 0.5662], ["N", 0.6583, 0.1659, 0.5665], ["N", 0.8322, 0.5002, 0.5663], ["N", 0.9995, 0.8334, 0.5673], ["N", 0.99, 0.3322, 0.5664], ["Ga", 0.1652, 0.667, 0.5264], ["Ga", 0.3329, 1.0, 0.5271], ["Ga", 0.1647, 0.1671, 0.5277], ["Ga", 0.3336, 0.4988, 0.5265], ["Ga", 0.4999, 0.834, 0.5263], ["Ga", 0.5002, 0.3332, 0.5275], ["Ga", 0.6656, 0.6653, 0.5264], ["Ga", 0.8331, 0.9999, 0.5264], ["Ga", 0.6656, 0.1668, 0.5264], ["Ga", 0.8337, 0.4998, 0.5265], ["Ga", 0.0006, 0.8335, 0.5269], ["Ga", 0.9989, 0.3338, 0.5267], ["N", 0.0, 0.5, 0.5138], ["N", 0.1667, 0.8333, 0.5138], ["N", 0.0, 0.0, 0.5138], ["N", 0.1667, 0.3333, 0.5138], ["N", 0.3333, 0.6667, 0.5138], ["N", 0.3333, 0.1667, 0.5138], ["N", 0.5, 0.5, 0.5138], ["N", 0.6667, 0.8333, 0.5138], ["N", 0.5, 0.0, 0.5138], ["N", 0.6667, 0.3333, 0.5138], ["N", 0.8333, 0.6667, 0.5138], ["N", 0.8333, 0.1667, 0.5138], ["Ga", 0.0, 0.5, 0.4733], ["Ga", 0.1667, 0.8333, 0.4733], ["Ga", 0.0, 0.0, 0.4733], ["Ga", 0.1667, 0.3333, 0.4733], ["Ga", 0.3333, 0.6667, 0.4733], ["Ga", 0.3333, 0.1667, 0.4733], ["Ga", 0.5, 0.5, 0.4733], ["Ga", 0.6667, 0.8333, 0.4733], ["Ga", 0.5, 0.0, 0.4733], ["Ga", 0.6667, 0.3333, 0.4733], ["Ga", 0.8333, 0.6667, 0.4733], ["Ga", 0.8333, 0.1667, 0.4733], ["N", 0.1667, 0.6667, 0.46], ["N", 0.3333, 1.0, 0.46], ["N", 0.1667, 0.1667, 0.46], ["N", 0.3333, 0.5, 0.46], ["N", 0.5, 0.8333, 0.46], ["N", 0.5, 0.3333, 0.46], ["N", 0.6667, 0.6667, 0.46], ["N", 0.8333, 1.0, 0.46], ["N", 0.6667, 0.1667, 0.46], ["N", 0.8333, 0.5, 0.46], ["N", 0.0, 0.8333, 0.46], ["N", 1.0, 0.3333, 0.46], ["Ga", 0.1667, 0.6667, 0.4195], ["Ga", 0.3333, 1.0, 0.4195], ["Ga", 0.1667, 0.1667, 0.4195], ["Ga", 0.3333, 0.5, 0.4195], ["Ga", 0.5, 0.8333, 0.4195], ["Ga", 0.5, 0.3333, 0.4195], ["Ga", 0.6667, 0.6667, 0.4195], ["Ga", 0.8333, 1.0, 0.4195], ["Ga", 0.6667, 0.1667, 0.4195], ["Ga", 0.8333, 0.5, 0.4195], ["Ga", 0.0, 0.8333, 0.4195], ["Ga", 1.0, 0.3333, 0.4195], ["N", 0.0, 0.5, 0.4063], ["N", 0.1667, 0.8333, 0.4063], ["N", 0.0, 0.0, 0.4063], ["N", 0.1667, 0.3333, 0.4063], ["N", 0.3333, 0.6667, 0.4063], ["N", 0.3333, 0.1667, 0.4063], ["N", 0.5, 0.5, 0.4063], ["N", 0.6667, 0.8333, 0.4063], ["N", 0.5, 0.0, 0.4063], ["N", 0.6667, 0.3333, 0.4063], ["N", 0.8333, 0.6667, 0.4063], ["N", 0.8333, 0.1667, 0.4063], ["Ga", 0.0, 0.5, 0.3658], ["Ga", 0.1667, 0.8333, 0.3658], ["Ga", 0.0, 0.0, 0.3658], ["Ga", 0.1667, 0.3333, 0.3658], ["Ga", 0.3333, 0.6667, 0.3658], ["Ga", 0.3333, 0.1667, 0.3658], ["Ga", 0.5, 0.5, 0.3658], ["Ga", 0.6667, 0.8333, 0.3658], ["Ga", 0.5, 0.0, 0.3658], ["Ga", 0.6667, 0.3333, 0.3658], ["Ga", 0.8333, 0.6667, 0.3658], ["Ga", 0.8333, 0.1667, 0.3658], ["N", 0.1667, 0.6667, 0.3525], ["N", 0.3333, 1.0, 0.3525], ["N", 0.1667, 0.1667, 0.3525], ["N", 0.3333, 0.5, 0.3525], ["N", 0.5, 0.8333, 0.3525], ["N", 0.5, 0.3333, 0.3525], ["N", 0.6667, 0.6667, 0.3525], ["N", 0.8333, 1.0, 0.3525], ["N", 0.6667, 0.1667, 0.3525], ["N", 0.8333, 0.5, 0.3525], ["N", 0.0, 0.8333, 0.3525], ["N", 1.0, 0.3333, 0.3525], ["H", 0.3333, 1.0, 0.3314], ["H", 0.1667, 0.1667, 0.3314], ["H", 0.3333, 0.5, 0.3314], ["H", 0.5, 0.8333, 0.3314], ["H", 0.6667, 0.6667, 0.3314], ["H", 0.6667, 0.1667, 0.3314], ["H", 0.8333, 0.5, 0.3314], ["H", 0.0, 0.8333, 0.3314], ["H", 1.0, 0.3333, 0.3314], ["Ga", 0.998, 0.4931, 0.0006], ["Ga", 0.1839, 0.8371, 0.003], ["Ga", 0.0003, 0.9965, 0.9994], ["Ga", 0.17, 0.3318, 0.9953], ["Ga", 0.3359, 0.6707, 0.9948], ["Ga", 0.335, 0.1701, 0.0016], ["Ga", 0.5027, 0.5, 0.0061], ["Ga", 0.6678, 0.8365, 0.9982], ["Ga", 0.498, 0.01, 0.9989], ["Ga", 0.666, 0.3162, 0.0023], ["Ga", 0.8323, 0.6619, 0.9984], ["Ga", 0.8383, 0.1633, 0.9993], ["N", 0.1684, 0.6606, 0.0127], ["N", 0.3379, 0.0111, 0.0166], ["N", 0.1646, 0.1658, 0.0119], ["N", 0.3343, 0.5008, 0.011], ["N", 0.4997, 0.836, 0.0107], ["N", 0.5061, 0.3357, 0.0145], ["N", 0.669, 0.6699, 0.0128], ["N", 0.8367, 0.9951, 0.0134], ["N", 0.6774, 0.1594, 0.0162], ["N", 0.8291, 0.4947, 0.0127], ["N", 0.005, 0.8299, 0.0109], ["N", 0.0067, 0.3298, 0.0124], ["Ga", 0.1674, 0.6649, 0.0534], ["Ga", 0.335, 0.0019, 0.0553], ["Ga", 0.1659, 0.167, 0.053], ["Ga", 0.3308, 0.5001, 0.053], ["Ga", 0.4997, 0.8338, 0.052], ["Ga", 0.5008, 0.3325, 0.0549], ["Ga", 0.6685, 0.6692, 0.0539], ["Ga", 0.8335, 0.9999, 0.0534], ["Ga", 0.668, 0.1648, 0.0549], ["Ga", 0.8328, 0.4994, 0.0534], ["Ga", 0.0007, 0.8334, 0.053], ["Ga", 0.0006, 0.3317, 0.0529], ["N", 0.0, 0.5, 0.067], ["N", 0.1667, 0.8333, 0.067], ["N", 0.0, 0.0, 0.067], ["N", 0.1667, 0.3333, 0.067], ["N", 0.3333, 0.6667, 0.067], ["N", 0.3333, 0.1667, 0.067], ["N", 0.5, 0.5, 0.067], ["N", 0.6667, 0.8333, 0.067], ["N", 0.5, 0.0, 0.067], ["N", 0.6667, 0.3333, 0.067], ["N", 0.8333, 0.6667, 0.067], ["N", 0.8333, 0.1667, 0.067], ["Ga", 0.0, 0.5, 0.1075], ["Ga", 0.1667, 0.8333, 0.1075], ["Ga", 0.0, 0.0, 0.1075], ["Ga", 0.1667, 0.3333, 0.1075], ["Ga", 0.3333, 0.6667, 0.1075], ["Ga", 0.3333, 0.1667, 0.1075], ["Ga", 0.5, 0.5, 0.1075], ["Ga", 0.6667, 0.8333, 0.1075], ["Ga", 0.5, 0.0, 0.1075], ["Ga", 0.6667, 0.3333, 0.1075], ["Ga", 0.8333, 0.6667, 0.1075], ["Ga", 0.8333, 0.1667, 0.1075], ["N", 0.1667, 0.6667, 0.1208], ["N", 0.3333, 1.0, 0.1208], ["N", 0.1667, 0.1667, 0.1208], ["N", 0.3333, 0.5, 0.1208], ["N", 0.5, 0.8333, 0.1208], ["N", 0.5, 0.3333, 0.1208], ["N", 0.6667, 0.6667, 0.1208], ["N", 0.8333, 1.0, 0.1208], ["N", 0.6667, 0.1667, 0.1208], ["N", 0.8333, 0.5, 0.1208], ["N", 0.0, 0.8333, 0.1208], ["N", 1.0, 0.3333, 0.1208], ["Ga", 0.1667, 0.6667, 0.1613], ["Ga", 0.3333, 1.0, 0.1613], ["Ga", 0.1667, 0.1667, 0.1613], ["Ga", 0.3333, 0.5, 0.1613], ["Ga", 0.5, 0.8333, 0.1613], ["Ga", 0.5, 0.3333, 0.1613], ["Ga", 0.6667, 0.6667, 0.1613], ["Ga", 0.8333, 1.0, 0.1613], ["Ga", 0.6667, 0.1667, 0.1613], ["Ga", 0.8333, 0.5, 0.1613], ["Ga", 0.0, 0.8333, 0.1613], ["Ga", 1.0, 0.3333, 0.1613], ["N", 0.0, 0.5, 0.1745], ["N", 0.1667, 0.8333, 0.1745], ["N", 0.0, 0.0, 0.1745], ["N", 0.1667, 0.3333, 0.1745], ["N", 0.3333, 0.6667, 0.1745], ["N", 0.3333, 0.1667, 0.1745], ["N", 0.5, 0.5, 0.1745], ["N", 0.6667, 0.8333, 0.1745], ["N", 0.5, 0.0, 0.1745], ["N", 0.6667, 0.3333, 0.1745], ["N", 0.8333, 0.6667, 0.1745], ["N", 0.8333, 0.1667, 0.1745], ["Ga", 0.0, 0.5, 0.215], ["Ga", 0.1667, 0.8333, 0.215], ["Ga", 0.0, 0.0, 0.215], ["Ga", 0.1667, 0.3333, 0.215], ["Ga", 0.3333, 0.6667, 0.215], ["Ga", 0.3333, 0.1667, 0.215], ["Ga", 0.5, 0.5, 0.215], ["Ga", 0.6667, 0.8333, 0.215], ["Ga", 0.5, 0.0, 0.215], ["Ga", 0.6667, 0.3333, 0.215], ["Ga", 0.8333, 0.6667, 0.215], ["Ga", 0.8333, 0.1667, 0.215], ["N", 0.1667, 0.6667, 0.2283], ["N", 0.3333, 1.0, 0.2283], ["N", 0.1667, 0.1667, 0.2283], ["N", 0.3333, 0.5, 0.2283], ["N", 0.5, 0.8333, 0.2283], ["N", 0.5, 0.3333, 0.2283], ["N", 0.6667, 0.6667, 0.2283], ["N", 0.8333, 1.0, 0.2283], ["N", 0.6667, 0.1667, 0.2283], ["N", 0.8333, 0.5, 0.2283], ["N", 0.0, 0.8333, 0.2283], ["N", 1.0, 0.3333, 0.2283], ["H", 0.3333, 1.0, 0.2494], ["H", 0.1667, 0.1667, 0.2494], ["H", 0.3333, 0.5, 0.2494], ["H", 0.5, 0.8333, 0.2494], ["H", 0.6667, 0.6667, 0.2494], ["H", 0.6667, 0.1667, 0.2494], ["H", 0.8333, 0.5, 0.2494], ["H", 0.0, 0.8333, 0.2494], ["H", 1.0, 0.3333, 0.2494], ["O", 0.3093, 0.6551, 0.8061], ["O", 0.5397, 0.9178, 0.6681], ["Si", 0.2206, 0.9532, 0.6427], ["O", 0.2927, 0.9381, 0.7711], ["Si", 0.6782, 0.8629, 0.7881], ["Si", 0.8191, 0.9969, 0.9475], ["O", 0.4445, 0.868, 0.8553], ["O", 0.7492, 0.5188, 0.8045], ["O", 0.1995, 0.0128, 0.7132], ["O", 0.6532, 0.1802, 0.6561], ["Si", 0.2421, 0.2839, 0.791], ["Si", 0.5528, 0.1848, 0.8915], ["O", 0.6013, 0.4449, 0.661], ["Si", 0.7444, 0.5469, 0.9368], ["Si", 0.8515, 0.5514, 0.6314], ["O", 0.4905, 0.6558, 0.8399], ["Si", 0.9203, 0.5977, 0.7986], ["O", 0.3604, 0.2071, 0.9646], ["O", 0.6492, 0.8404, 0.706], ["Si", 0.0041, 0.5546, 0.9399], ["O", 0.6752, 0.7123, 0.7852], ["O", 0.9387, 0.361, 0.6485], ["Si", 0.314, 0.5476, 0.6866], ["O", 0.1185, 0.9392, 0.8134], ["Si", 0.3608, 0.9527, 0.8514], ["Si", 0.7331, 0.6083, 0.7783], ["O", 0.2452, 0.3444, 0.7602], ["O", 0.372, 0.0215, 0.6579], ["O", 0.9288, 0.8235, 0.8558], ["Si", 0.556, 0.8201, 0.8459], ["Si", 0.7836, 0.2612, 0.6359], ["O", 0.194, 0.9663, 0.9413], ["O", 0.4394, 0.4695, 0.8754], ["O", 0.3255, 0.8827, 0.9736], ["O", 0.4249, 0.0851, 0.8717], ["O", 0.3699, 0.6325, 0.9006], ["O", 0.6515, 0.4975, 0.7536], ["Si", 0.2888, 0.6559, 0.926], ["Sc", 0.8097, 0.8009, 0.8874], ["O", 0.1889, 0.3286, 0.9575], ["O", 0.8713, 0.5374, 0.9221], ["O", 0.7465, 0.3799, 0.6197], ["Si", 0.915, 0.3592, 0.7692], ["O", 0.2733, 0.605, 0.7505], ["Si", 0.0642, 0.9822, 0.9315], ["O", 0.3815, 0.0139, 0.82], ["O", 0.9057, 0.6934, 0.7736], ["O", 0.1946, 0.861, 0.858], ["O", 0.0287, 0.3697, 0.7465], ["O", 0.9315, 0.9311, 0.6168], ["O", 0.5656, 0.8551, 0.7662], ["O", 0.6889, 0.8582, 0.9604], ["O", 0.1975, 0.5036, 0.6621], ["O", 0.3015, 0.1741, 0.7897], ["O", 0.6507, 0.792, 0.6149], ["Si", 0.5168, 0.0247, 0.6498], ["Si", 0.6581, 0.3644, 0.74], ["Si", 0.2344, 0.8486, 0.9456], ["O", 0.0815, 0.1022, 0.6743], ["O", 0.9496, 0.4447, 0.9646], ["O", 0.1391, 0.1356, 0.9182], ["Si", 0.1988, 0.4425, 0.7432], ["O", 0.712, 0.4054, 0.7076], ["Sc", 0.3638, 0.7719, 0.7727], ["O", 0.6237, 0.8947, 0.8172], ["O", 0.6863, 0.1688, 0.8856], ["O", 0.2069, 0.8529, 0.6179], ["O", 0.4893, 0.1464, 0.9227], ["O", 0.6789, 0.8696, 0.8693], ["Si", 0.7617, 0.8001, 0.6947], ["O", 0.5111, 0.9945, 0.6174], ["O", 0.989, 0.596, 0.6139], ["Si", 0.7882, 0.8072, 0.629], ["O", 0.9625, 0.8542, 0.9125], ["O", 0.2358, 0.4935, 0.8526], ["O", 0.8388, 0.1369, 0.9616], ["O", 0.8818, 0.1227, 0.8399], ["Sc", 0.3664, 0.0375, 0.7335], ["O", 0.0096, 0.6768, 0.8253], ["Si", 0.5187, 0.4355, 0.899], ["O", 0.4668, 0.941, 0.72], ["Si", 0.0965, 0.4041, 0.639], ["O", 0.4494, 0.5583, 0.6706], ["O", 0.333, 0.6396, 0.957], ["O", 0.8044, 0.1634, 0.6148], ["Si", 0.5093, 0.8545, 0.6997], ["O", 0.572, 0.1745, 0.9733], ["O", 0.7751, 0.8119, 0.6612], ["Si", 0.3049, 0.4907, 0.8817], ["O", 0.0854, 0.7113, 0.9544], ["O", 0.1937, 0.3672, 0.9015], ["O", 0.1207, 0.5516, 0.9204], ["O", 0.1451, 0.4749, 0.608], ["O", 0.3303, 0.2976, 0.6607], ["O", 0.3366, 0.4221, 0.81], ["Si", 0.4621, 0.4453, 0.6518], ["O", 0.8739, 0.2354, 0.7911], ["Si", 0.2707, 0.0172, 0.798], ["Si", 0.7205, 0.5129, 0.6851], ["O", 0.5081, 0.2285, 0.7392], ["O", 0.8261, 0.998, 0.9138], ["O", 0.7758, 0.3387, 0.7541], ["O", 0.0971, 0.8854, 0.6655], ["O", 0.2402, 0.4335, 0.7106], ["O", 0.216, 0.0906, 0.6271], ["O", 0.4021, 0.3609, 0.9233], ["O", 0.5839, 0.3447, 0.8871], ["O", 0.9695, 0.9889, 0.9586], ["Si", 0.058, 0.8279, 0.8393], ["O", 0.7919, 0.6542, 0.6184], ["O", 0.6269, 0.3959, 0.949], ["O", 0.797, 0.6574, 0.9613], ["O", 0.1119, 0.2645, 0.6315], ["O", 0.3688, 0.703, 0.6968], ["O", 0.9831, 0.505, 0.7865], ["Si", 0.9182, 0.1334, 0.8071], ["O", 0.7162, 0.639, 0.7007], ["O", 0.3101, 0.8135, 0.9212], ["O", 0.9211, 0.8936, 0.7056], ["O", 0.8407, 0.9878, 0.7887], ["O", 0.663, 0.5818, 0.9107], ["O", 0.8577, 0.5627, 0.6644], ["Sc", 0.7972, 0.0833, 0.8768], ["Si", 0.3381, 0.5546, 0.8252], ["Si", 0.2307, 0.2975, 0.9278], ["O", 0.0854, 0.1997, 0.8029], ["Si", 0.1806, 0.1865, 0.6491], ["O", 0.4555, 0.4627, 0.6188], ["Si", 0.0766, 0.9715, 0.692], ["Si", 0.5022, 0.2307, 0.9506]]}, "structure_after_r2scan": {"lattice_angstrom": [[9.567, 5.524, 0.0], [-9.567, 5.524, 0.0], [0.0, 0.0, 48.309]], "sites_fractional": [["Ga", 0.0058, 0.5117, 0.5818], ["Ga", 0.1646, 0.8324, 0.5821], ["Ga", 0.9891, 0.9951, 0.5812], ["Ga", 0.1612, 0.3427, 0.5823], ["Ga", 0.319, 0.6548, 0.5795], ["Ga", 0.3217, 0.1617, 0.5817], ["Ga", 0.4998, 0.5025, 0.5829], ["Ga", 0.6592, 0.8314, 0.579], ["Ga", 0.4957, 0.9997, 0.5811], ["Ga", 0.6713, 0.3355, 0.5801], ["Ga", 0.8313, 0.6678, 0.5781], ["Ga", 0.8275, 0.1649, 0.5785], ["N", 0.167, 0.6728, 0.5661], ["N", 0.3302, 0.0034, 0.5679], ["N", 0.1588, 0.1691, 0.5699], ["N", 0.3338, 0.4968, 0.5674], ["N", 0.4888, 0.8276, 0.5684], ["N", 0.4965, 0.3301, 0.5709], ["N", 0.662, 0.6631, 0.5665], ["N", 0.8274, 0.999, 0.5662], ["N", 0.6612, 0.1673, 0.5666], ["N", 0.8307, 0.5008, 0.5664], ["N", 0.0003, 0.834, 0.5674], ["N", 0.9952, 0.3367, 0.5676], ["Ga", 0.1665, 0.6678, 0.5265], ["Ga", 0.333, 0.0004, 0.5275], ["Ga", 0.1653, 0.1673, 0.5279], ["Ga", 0.3338, 0.4995, 0.527], ["Ga", 0.4981, 0.8325, 0.5273], ["Ga", 0.4996, 0.3329, 0.5281], ["Ga", 0.6656, 0.6656, 0.5267], ["Ga", 0.833, 0.9999, 0.5265], ["Ga", 0.6658, 0.1669, 0.5267], ["Ga", 0.8335, 0.5, 0.5266], ["Ga", 0.001, 0.8336, 0.5271], ["Ga", 0.9999, 0.3345, 0.5273], ["N", 0.0, 0.5, 0.5138], ["N", 0.1667, 0.8333, 0.5138], ["N", 0.0, 0.0, 0.5138], ["N", 0.1667, 0.3333, 0.5138], ["N", 0.3333, 0.6667, 0.5138], ["N", 0.3333, 0.1667, 0.5138], ["N", 0.5, 0.5, 0.5138], ["N", 0.6667, 0.8333, 0.5138], ["N", 0.5, 0.0, 0.5138], ["N", 0.6667, 0.3333, 0.5138], ["N", 0.8333, 0.6667, 0.5138], ["N", 0.8333, 0.1667, 0.5138], ["Ga", 0.0, 0.5, 0.4733], ["Ga", 0.1667, 0.8333, 0.4733], ["Ga", 0.0, 0.0, 0.4733], ["Ga", 0.1667, 0.3333, 0.4733], ["Ga", 0.3333, 0.6667, 0.4733], ["Ga", 0.3333, 0.1667, 0.4733], ["Ga", 0.5, 0.5, 0.4733], ["Ga", 0.6667, 0.8333, 0.4733], ["Ga", 0.5, 0.0, 0.4733], ["Ga", 0.6667, 0.3333, 0.4733], ["Ga", 0.8333, 0.6667, 0.4733], ["Ga", 0.8333, 0.1667, 0.4733], ["N", 0.1667, 0.6667, 0.46], ["N", 0.3333, 1.0, 0.46], ["N", 0.1667, 0.1667, 0.46], ["N", 0.3333, 0.5, 0.46], ["N", 0.5, 0.8333, 0.46], ["N", 0.5, 0.3333, 0.46], ["N", 0.6667, 0.6667, 0.46], ["N", 0.8333, 1.0, 0.46], ["N", 0.6667, 0.1667, 0.46], ["N", 0.8333, 0.5, 0.46], ["N", 0.0, 0.8333, 0.46], ["N", 1.0, 0.3333, 0.46], ["Ga", 0.1667, 0.6667, 0.4195], ["Ga", 0.3333, 1.0, 0.4195], ["Ga", 0.1667, 0.1667, 0.4195], ["Ga", 0.3333, 0.5, 0.4195], ["Ga", 0.5, 0.8333, 0.4195], ["Ga", 0.5, 0.3333, 0.4195], ["Ga", 0.6667, 0.6667, 0.4195], ["Ga", 0.8333, 1.0, 0.4195], ["Ga", 0.6667, 0.1667, 0.4195], ["Ga", 0.8333, 0.5, 0.4195], ["Ga", 0.0, 0.8333, 0.4195], ["Ga", 1.0, 0.3333, 0.4195], ["N", 0.0, 0.5, 0.4063], ["N", 0.1667, 0.8333, 0.4063], ["N", 0.0, 0.0, 0.4063], ["N", 0.1667, 0.3333, 0.4063], ["N", 0.3333, 0.6667, 0.4063], ["N", 0.3333, 0.1667, 0.4063], ["N", 0.5, 0.5, 0.4063], ["N", 0.6667, 0.8333, 0.4063], ["N", 0.5, 0.0, 0.4063], ["N", 0.6667, 0.3333, 0.4063], ["N", 0.8333, 0.6667, 0.4063], ["N", 0.8333, 0.1667, 0.4063], ["Ga", 0.0, 0.5, 0.3658], ["Ga", 0.1667, 0.8333, 0.3658], ["Ga", 0.0, 0.0, 0.3658], ["Ga", 0.1667, 0.3333, 0.3658], ["Ga", 0.3333, 0.6667, 0.3658], ["Ga", 0.3333, 0.1667, 0.3658], ["Ga", 0.5, 0.5, 0.3658], ["Ga", 0.6667, 0.8333, 0.3658], ["Ga", 0.5, 0.0, 0.3658], ["Ga", 0.6667, 0.3333, 0.3658], ["Ga", 0.8333, 0.6667, 0.3658], ["Ga", 0.8333, 0.1667, 0.3658], ["N", 0.1667, 0.6667, 0.3525], ["N", 0.3333, 1.0, 0.3525], ["N", 0.1667, 0.1667, 0.3525], ["N", 0.3333, 0.5, 0.3525], ["N", 0.5, 0.8333, 0.3525], ["N", 0.5, 0.3333, 0.3525], ["N", 0.6667, 0.6667, 0.3525], ["N", 0.8333, 1.0, 0.3525], ["N", 0.6667, 0.1667, 0.3525], ["N", 0.8333, 0.5, 0.3525], ["N", 0.0, 0.8333, 0.3525], ["N", 1.0, 0.3333, 0.3525], ["H", 0.3333, 1.0, 0.3314], ["H", 0.1667, 0.1667, 0.3314], ["H", 0.3333, 0.5, 0.3314], ["H", 0.5, 0.8333, 0.3314], ["H", 0.6667, 0.6667, 0.3314], ["H", 0.6667, 0.1667, 0.3314], ["H", 0.8333, 0.5, 0.3314], ["H", 0.0, 0.8333, 0.3314], ["H", 1.0, 0.3333, 0.3314], ["Ga", 0.9974, 0.4926, 0.0006], ["Ga", 0.1829, 0.8361, 0.0031], ["Ga", 0.0003, 0.9967, 0.9996], ["Ga", 0.1704, 0.3319, 0.9956], ["Ga", 0.3356, 0.6707, 0.9951], ["Ga", 0.3347, 0.1697, 0.0017], ["Ga", 0.5035, 0.5003, 0.0057], ["Ga", 0.668, 0.8368, 0.9983], ["Ga", 0.4971, 0.0092, 0.9988], ["Ga", 0.6654, 0.3163, 0.0018], ["Ga", 0.8325, 0.6619, 0.9986], ["Ga", 0.8385, 0.1637, 0.9993], ["N", 0.1676, 0.66, 0.0129], ["N", 0.3374, 0.0104, 0.0166], ["N", 0.1647, 0.1656, 0.0122], ["N", 0.3347, 0.5008, 0.0113], ["N", 0.5, 0.8361, 0.0109], ["N", 0.506, 0.3356, 0.0146], ["N", 0.6694, 0.6703, 0.0129], ["N", 0.8371, 0.9956, 0.0136], ["N", 0.6775, 0.1599, 0.016], ["N", 0.8289, 0.4945, 0.0129], ["N", 0.0051, 0.8302, 0.0112], ["N", 0.007, 0.3299, 0.0125], ["Ga", 0.1673, 0.6647, 0.0533], ["Ga", 0.335, 0.0019, 0.0553], ["Ga", 0.1657, 0.1669, 0.053], ["Ga", 0.3309, 0.5001, 0.0528], ["Ga", 0.4997, 0.834, 0.052], ["Ga", 0.5009, 0.3326, 0.0547], ["Ga", 0.6683, 0.6692, 0.0538], ["Ga", 0.8334, 1.0, 0.0534], ["Ga", 0.668, 0.1649, 0.0547], ["Ga", 0.8326, 0.4992, 0.0534], ["Ga", 0.0006, 0.8335, 0.0529], ["Ga", 0.0006, 0.3316, 0.0528], ["N", 0.0, 0.5, 0.067], ["N", 0.1667, 0.8333, 0.067], ["N", 0.0, 0.0, 0.067], ["N", 0.1667, 0.3333, 0.067], ["N", 0.3333, 0.6667, 0.067], ["N", 0.3333, 0.1667, 0.067], ["N", 0.5, 0.5, 0.067], ["N", 0.6667, 0.8333, 0.067], ["N", 0.5, 0.0, 0.067], ["N", 0.6667, 0.3333, 0.067], ["N", 0.8333, 0.6667, 0.067], ["N", 0.8333, 0.1667, 0.067], ["Ga", 0.0, 0.5, 0.1075], ["Ga", 0.1667, 0.8333, 0.1075], ["Ga", 0.0, 0.0, 0.1075], ["Ga", 0.1667, 0.3333, 0.1075], ["Ga", 0.3333, 0.6667, 0.1075], ["Ga", 0.3333, 0.1667, 0.1075], ["Ga", 0.5, 0.5, 0.1075], ["Ga", 0.6667, 0.8333, 0.1075], ["Ga", 0.5, 0.0, 0.1075], ["Ga", 0.6667, 0.3333, 0.1075], ["Ga", 0.8333, 0.6667, 0.1075], ["Ga", 0.8333, 0.1667, 0.1075], ["N", 0.1667, 0.6667, 0.1208], ["N", 0.3333, 1.0, 0.1208], ["N", 0.1667, 0.1667, 0.1208], ["N", 0.3333, 0.5, 0.1208], ["N", 0.5, 0.8333, 0.1208], ["N", 0.5, 0.3333, 0.1208], ["N", 0.6667, 0.6667, 0.1208], ["N", 0.8333, 1.0, 0.1208], ["N", 0.6667, 0.1667, 0.1208], ["N", 0.8333, 0.5, 0.1208], ["N", 0.0, 0.8333, 0.1208], ["N", 1.0, 0.3333, 0.1208], ["Ga", 0.1667, 0.6667, 0.1613], ["Ga", 0.3333, 1.0, 0.1613], ["Ga", 0.1667, 0.1667, 0.1613], ["Ga", 0.3333, 0.5, 0.1613], ["Ga", 0.5, 0.8333, 0.1613], ["Ga", 0.5, 0.3333, 0.1613], ["Ga", 0.6667, 0.6667, 0.1613], ["Ga", 0.8333, 1.0, 0.1613], ["Ga", 0.6667, 0.1667, 0.1613], ["Ga", 0.8333, 0.5, 0.1613], ["Ga", 0.0, 0.8333, 0.1613], ["Ga", 1.0, 0.3333, 0.1613], ["N", 0.0, 0.5, 0.1745], ["N", 0.1667, 0.8333, 0.1745], ["N", 0.0, 0.0, 0.1745], ["N", 0.1667, 0.3333, 0.1745], ["N", 0.3333, 0.6667, 0.1745], ["N", 0.3333, 0.1667, 0.1745], ["N", 0.5, 0.5, 0.1745], ["N", 0.6667, 0.8333, 0.1745], ["N", 0.5, 0.0, 0.1745], ["N", 0.6667, 0.3333, 0.1745], ["N", 0.8333, 0.6667, 0.1745], ["N", 0.8333, 0.1667, 0.1745], ["Ga", 0.0, 0.5, 0.215], ["Ga", 0.1667, 0.8333, 0.215], ["Ga", 0.0, 0.0, 0.215], ["Ga", 0.1667, 0.3333, 0.215], ["Ga", 0.3333, 0.6667, 0.215], ["Ga", 0.3333, 0.1667, 0.215], ["Ga", 0.5, 0.5, 0.215], ["Ga", 0.6667, 0.8333, 0.215], ["Ga", 0.5, 0.0, 0.215], ["Ga", 0.6667, 0.3333, 0.215], ["Ga", 0.8333, 0.6667, 0.215], ["Ga", 0.8333, 0.1667, 0.215], ["N", 0.1667, 0.6667, 0.2283], ["N", 0.3333, 1.0, 0.2283], ["N", 0.1667, 0.1667, 0.2283], ["N", 0.3333, 0.5, 0.2283], ["N", 0.5, 0.8333, 0.2283], ["N", 0.5, 0.3333, 0.2283], ["N", 0.6667, 0.6667, 0.2283], ["N", 0.8333, 1.0, 0.2283], ["N", 0.6667, 0.1667, 0.2283], ["N", 0.8333, 0.5, 0.2283], ["N", 0.0, 0.8333, 0.2283], ["N", 1.0, 0.3333, 0.2283], ["H", 0.3333, 1.0, 0.2494], ["H", 0.1667, 0.1667, 0.2494], ["H", 0.3333, 0.5, 0.2494], ["H", 0.5, 0.8333, 0.2494], ["H", 0.6667, 0.6667, 0.2494], ["H", 0.6667, 0.1667, 0.2494], ["H", 0.8333, 0.5, 0.2494], ["H", 0.0, 0.8333, 0.2494], ["H", 1.0, 0.3333, 0.2494], ["O", 0.3056, 0.6601, 0.8081], ["O", 0.543, 0.9217, 0.6671], ["Si", 0.2366, 0.9677, 0.6421], ["O", 0.2961, 0.9481, 0.7705], ["Si", 0.6734, 0.8649, 0.789], ["Si", 0.8193, 0.9975, 0.9476], ["O", 0.4411, 0.8702, 0.8566], ["O", 0.7442, 0.5234, 0.806], ["O", 0.2138, 0.0386, 0.7119], ["O", 0.6738, 0.1897, 0.6576], ["Si", 0.2396, 0.2883, 0.7917], ["Si", 0.5527, 0.1863, 0.8916], ["O", 0.6192, 0.4666, 0.6618], ["Si", 0.7426, 0.5465, 0.9372], ["Si", 0.8589, 0.5601, 0.6318], ["O", 0.485, 0.6568, 0.8418], ["Si", 0.9153, 0.6, 0.8006], ["O", 0.3593, 0.2059, 0.9648], ["O", 0.6627, 0.8573, 0.7056], ["Si", 0.0009, 0.5506, 0.9401], ["O", 0.6717, 0.7152, 0.7868], ["O", 0.9594, 0.3761, 0.6475], ["Si", 0.325, 0.5607, 0.6886], ["O", 0.1192, 0.9413, 0.8131], ["Si", 0.3599, 0.9565, 0.8516], ["Si", 0.7318, 0.6135, 0.7796], ["O", 0.2434, 0.351, 0.7611], ["O", 0.3871, 0.0392, 0.6576], ["O", 0.9337, 0.8389, 0.8566], ["Si", 0.552, 0.822, 0.8471], ["Si", 0.8005, 0.2723, 0.6364], ["O", 0.1885, 0.9613, 0.9439], ["O", 0.4353, 0.4647, 0.8758], ["O", 0.3249, 0.8791, 0.9739], ["O", 0.4257, 0.0914, 0.8713], ["O", 0.3693, 0.628, 0.9017], ["O", 0.653, 0.5059, 0.7543], ["Si", 0.2864, 0.6527, 0.9265], ["Sc", 0.8117, 0.8077, 0.8878], ["O", 0.1881, 0.3255, 0.958], ["O", 0.8685, 0.5351, 0.9224], ["O", 0.7561, 0.3869, 0.6208], ["Si", 0.9127, 0.3643, 0.7705], ["O", 0.2703, 0.6111, 0.7522], ["Si", 0.0622, 0.9791, 0.9322], ["O", 0.3799, 0.0138, 0.8199], ["O", 0.9044, 0.6971, 0.7755], ["O", 0.1943, 0.8681, 0.8587], ["O", 0.0276, 0.3778, 0.7478], ["O", 0.9443, 0.9423, 0.6171], ["O", 0.5604, 0.8571, 0.7672], ["O", 0.6887, 0.8595, 0.9606], ["O", 0.2171, 0.5205, 0.6623], ["O", 0.3016, 0.1803, 0.7907], ["O", 0.6632, 0.8076, 0.6155], ["Si", 0.5317, 0.0392, 0.6501], ["Si", 0.6622, 0.3757, 0.7403], ["Si", 0.232, 0.8448, 0.9462], ["O", 0.0963, 0.1236, 0.671], ["O", 0.9456, 0.4415, 0.9649], ["O", 0.1411, 0.1319, 0.9188], ["Si", 0.1972, 0.4497, 0.7444], ["O", 0.7239, 0.4215, 0.7084], ["Sc", 0.3599, 0.7765, 0.7748], ["O", 0.6178, 0.8944, 0.8181], ["O", 0.6858, 0.1687, 0.8865], ["O", 0.2175, 0.862, 0.6181], ["O", 0.4881, 0.1461, 0.9228], ["O", 0.6764, 0.873, 0.8703], ["Si", 0.7772, 0.8188, 0.6948], ["O", 0.5277, 0.0197, 0.6173], ["O", 0.994, 0.6039, 0.6135], ["Si", 0.7995, 0.8187, 0.6291], ["O", 0.9591, 0.8487, 0.9139], ["O", 0.2307, 0.4929, 0.8539], ["O", 0.8384, 0.1369, 0.9619], ["O", 0.8796, 0.1253, 0.8401], ["Sc", 0.3742, 0.0501, 0.7329], ["O", 0.0028, 0.6797, 0.8275], ["Si", 0.5182, 0.4356, 0.8993], ["O", 0.4828, 0.9636, 0.7184], ["Si", 0.1198, 0.4295, 0.6381], ["O", 0.4611, 0.5671, 0.674], ["O", 0.3306, 0.6373, 0.9576], ["O", 0.8204, 0.1737, 0.6154], ["Si", 0.5212, 0.8694, 0.6995], ["O", 0.5688, 0.1724, 0.9734], ["O", 0.7856, 0.8196, 0.6613], ["Si", 0.3022, 0.4874, 0.8824], ["O", 0.0842, 0.7061, 0.9551], ["O", 0.1918, 0.3635, 0.9022], ["O", 0.1183, 0.5475, 0.9209], ["O", 0.1709, 0.5077, 0.608], ["O", 0.3486, 0.3114, 0.6592], ["O", 0.3321, 0.4251, 0.8112], ["Si", 0.4787, 0.465, 0.6527], ["O", 0.8698, 0.2372, 0.7916], ["Si", 0.2716, 0.0227, 0.7979], ["Si", 0.7383, 0.5322, 0.686], ["O", 0.5112, 0.2412, 0.7386], ["O", 0.8297, 0.9994, 0.9139], ["O", 0.7744, 0.3451, 0.7553], ["O", 0.1126, 0.907, 0.6647], ["O", 0.2413, 0.4443, 0.7117], ["O", 0.2364, 0.1076, 0.6248], ["O", 0.4025, 0.3591, 0.9238], ["O", 0.5875, 0.3477, 0.888], ["O", 0.9681, 0.989, 0.9591], ["Si", 0.0586, 0.8354, 0.8398], ["O", 0.8001, 0.6635, 0.6188], ["O", 0.6267, 0.3963, 0.9504], ["O", 0.7965, 0.6565, 0.9618], ["O", 0.1394, 0.2911, 0.6279], ["O", 0.381, 0.716, 0.699], ["O", 0.9773, 0.5057, 0.7891], ["Si", 0.9153, 0.136, 0.8073], ["O", 0.7408, 0.661, 0.702], ["O", 0.3068, 0.81, 0.9216], ["O", 0.9372, 0.9221, 0.7043], ["O", 0.8359, 0.9896, 0.7895], ["O", 0.6598, 0.5816, 0.9117], ["O", 0.8731, 0.5755, 0.6648], ["Sc", 0.7981, 0.087, 0.877], ["Si", 0.3338, 0.5572, 0.8266], ["Si", 0.2306, 0.2943, 0.9283], ["O", 0.0825, 0.2022, 0.8034], ["Si", 0.2004, 0.2061, 0.6464], ["O", 0.4748, 0.4927, 0.6201], ["Si", 0.0918, 0.9965, 0.6905], ["Si", 0.5009, 0.2305, 0.9505]]}, "definitions": "The barrier for holes is the channel's valence edge less the insulator's, and that for electrons is the insulator's conduction edge less the channel's. By our own rule, the glass's valence edge passes over one filled level for every 20 anions, which in oxides usually puts it 0.2 to 0.7 eV under the highest, and with nitrogen can put it further. Its conduction edge passes over up to as many empty levels that are spread over fewer than ten atoms.", "run_times": ["r²SCAN and HSE06 on the channel's crystal (4 atoms): 11 s on 16 vCPUs (Intel Xeon).", "melt, quench and vibrations of the glass with PET-MAD, 6 runs (115 atoms): 929 to 3,135 s each on 4 vCPUs (AMD EPYC, Intel Xeon).", "r²SCAN relaxation of the glass in the DFT code, 6 runs (115 atoms): 183 to 496 s each on 16 vCPUs (AMD EPYC, Intel Xeon).", "levels of the glass in the DFT code, once with HSE06 and twice with dielectric-dependent PBE0, 6 runs (115 atoms): 244 to 432 s each on 16 vCPUs (AMD EPYC, Intel Xeon).", "melt and quench of the insulator on the channel with PET-MAD, 10 runs (298 atoms): 1,289 to 6,623 s each on 16 vCPUs (AMD EPYC).", "r²SCAN relaxation of the stack in the DFT code, 10 runs (388 atoms): 256 to 1,274 s each on 16 vCPUs (AMD EPYC, Intel Xeon)."]}